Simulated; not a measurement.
{"material": "Zn(0001) on LaB₆(111) (calcium hexaboride structure)", "family": "metal films on borides", "design": {"metal": "Zn(0001)", "substrate": "LaB6(111)"}, "interface": "Zn(0001) on LaB₆(111) (calcium hexaboride structure)", "metal_structure": "hcp", "model": "A clean film on a clean face, at 0 K. It is strained to a common cell with at least six of its atoms to a layer, and never to a smaller one or a multiple of that, even where the two lattices match, so it usually meets the face at many different sites. The work of adhesion is the work to part them, or twice the metal's surface energy if that is less. The contact angle follows from it by the Young–Dupré equation.", "method": "r²SCAN+rVV10 with PAW at 450 eV, in the DFT code. The learned potential PET-MAD searched for the face's reconstruction and the film's placing, and DFT relaxed the lowest that it found, with the ceramic's lower half held and the film's outer layers rigid. There is no dipole correction. The metal's surface energy is for the film's own strain, by r²SCAN+rVV10, with its own PAW datasets and a smooth cutoff centred on 360 eV. The crystal was strained in the plane as the film is, and its planes' spacing was relaxed. A slab of eight such planes, with one cell in the plane and so no room to reconstruct, was relaxed, and counted from that crystal. With no strain that method gives 0.58 J/m², against 0.58 at 450 eV in the DFT code. Each material's crystal, the ceramic's surface energy and an insulator's band edges were calculated once beforehand, and aren't among this design's timed runs. The crystals and edges are from the DFT code, and a surface energy whose method isn't given above is from the DFT code.", "check_against_measurements": {"summary": "The work of adhesion was compared with published wetting, mostly read at second hand (Samsonov 1973, Passerone 2006 and 2007, and others). Nearly all is of liquid drops, whose works were divided by 0.78, the median ratio of the liquids' measured tensions to the calculated surface energies. On 18 pairs, changes were 1.21 J/m² off, against 1.36 for predicting none. All 18 were calculated to wet fully, though 13 were measured at over 90°, perhaps on oxidised faces. Each value is then twice the metal's surface energy, whatever the substrate. With one disputed pair, Cu on TiB₂, the method is no better than predicting no change. The height is unchecked. Those pairs are all on TiB₂, ZrB₂ and HfB₂, so the other borides are unchecked, as are films of Sb, Bi and compounds.", "properties": {"work of adhesion": {"bar": "missed, with an error in a change of 1.21 J/m² where at most 0.45 was allowed, and 55% of signs right where 80% were needed", "least_change_taken_as_resolved": "1.3 J/m²"}}}, "caution": "Some of these results are doubtful; see the notes after them.", "work_of_adhesion_J_per_m2": 1.05, "work_to_part_J_per_m2": 1.1, "work_to_part_before_sides_relax_J_per_m2": 1.44, "work_to_part_by_PET_MAD_J_per_m2": 0.9, "given_back_as_sides_relax_J_per_m2": {"film": 0.27, "ceramic": 0.08}, "contact_angle_degrees": 0, "metal_surface_energy_J_per_m2": 0.52, "ceramic_surface_energy_mean_of_both_faces_J_per_m2": 1.83, "first_layer_above_highest_ceramic_atom_angstrom": 2.32, "first_layer_to_nearest_ceramic_atom": {"Zn–B": {"least_angstrom": 2.25, "mean_angstrom": 2.84, "film_atoms": 16, "film_atoms_near_the_least": 7, "near_means_within_angstrom": 0.35}, "Zn–La": {"least_angstrom": 3.24, "mean_angstrom": 3.59, "film_atoms": 16, "film_atoms_near_the_least": 9, "near_means_within_angstrom": 0.35}}, "in_the_top_angstrom_of_a_cell_of_the_bare_face": "6 B and 1 La", "area_angstrom2": 89.4, "film_principal_strains": [-0.0298, -0.0298], "angle_as_laid_between_film_shortest_in_plane_bond_and_face_shortest_repeat_degrees": 30.0, "k_mesh": [3, 3, 1], "crystals": ["LaB₆ is indexed in Pm-3m, with a = 4.147 Å, as DFT relaxed it. It started from the Crystallography Open Database's entry 2104747, which PET-MAD relaxed first."], "structure_relaxed_by_PET_MAD": {"cell_angstrom": [[8.797, 5.079, 0.0], [-0.0, 10.158, 0.0], [0.0, 0.0, 28.976]], "elements": ["B", "B", "B", "B", "B", "B", "B", "B", "B", "La", "La", "La", "B", "B", "B", "B", "B", "B", "B", "B", "B", "B", "B", "B", "B", "B", "B", "B", "B", "B", "La", "La", "La", "B", "B", "B", "B", "B", "B", "B", "B", "B", "B", "B", "B", "B", "B", "B", "B", "B", "B", "La", "La", "La", "B", "B", "B", "B", "B", "B", "B", "B", "B", "B", "B", "B", "B", "B", "B", "B", "B", "B", "La", "La", "La", "B", "B", "B", "B", "B", "B", "B", "B", "B", "Zn", "Zn", "Zn", "Zn", "Zn", "Zn", "Zn", "Zn", "Zn", "Zn", "Zn", "Zn", "Zn", "Zn", "Zn", "Zn", "Zn", "Zn", "Zn", "Zn", "Zn", "Zn", "Zn", "Zn", "Zn", "Zn", "Zn", "Zn", "Zn", "Zn", "Zn", "Zn", "Zn", "Zn", "Zn", "Zn", "Zn", "Zn", "Zn", "Zn", "Zn", "Zn", "Zn", "Zn", "Zn", "Zn", "Zn", "Zn", "Zn", "Zn", "Zn", "Zn", "Zn", "Zn", "Zn", "Zn", "Zn", "Zn", "Zn", "Zn", "Zn", "Zn", "Zn", "Zn"], "positions_angstrom": [[3.741, 4.613, 5.5], [6.673, 9.692, 5.5], [0.809, 9.692, 5.5], [5.865, 11.091, 5.501], [0.0, 0.933, 5.501], [2.933, 6.012, 5.501], [7.989, 14.77, 5.502], [2.125, 4.612, 5.502], [5.057, 9.691, 5.502], [2.932, 1.693, 5.956], [5.864, 6.772, 5.956], [8.796, 11.85, 5.956], [4.993, 3.889, 6.272], [7.925, 8.968, 6.272], [2.061, 8.968, 6.272], [5.864, 12.537, 6.272], [8.796, 7.458, 6.272], [2.932, 7.458, 6.272], [6.736, 3.889, 6.273], [0.872, 3.889, 6.273], [3.804, 8.968, 6.273], [6.746, 13.034, 7.732], [0.881, 2.876, 7.732], [3.814, 7.955, 7.732], [5.864, 4.404, 7.731], [8.796, 9.483, 7.731], [2.932, 9.483, 7.731], [4.982, 2.877, 7.731], [7.914, 7.955, 7.731], [2.05, 7.955, 7.731], [0.002, 10.155, 8.316], [2.934, 5.076, 8.316], [5.866, 10.155, 8.316], [2.052, 2.201, 8.723], [4.984, 7.28, 8.723], [7.917, 12.358, 8.723], [2.932, 10.834, 8.723], [5.864, 5.756, 8.723], [-0.0, 5.756, 8.723], [3.812, 2.201, 8.723], [6.744, 7.28, 8.723], [0.88, 7.28, 8.723], [3.806, 11.345, 10.161], [6.741, 6.264, 10.178], [0.877, 6.265, 10.176], [2.931, 2.707, 10.178], [5.866, 7.783, 10.174], [-0.0, 7.782, 10.167], [2.055, 1.186, 10.178], [4.992, 6.266, 10.166], [7.923, 11.342, 10.173], [5.87, 13.539, 10.738], [8.8, 8.457, 10.754], [2.938, 8.46, 10.737], [4.984, 10.665, 11.124], [7.916, 5.57, 11.172], [2.067, 5.596, 11.168], [2.946, 4.072, 11.169], [5.854, 9.147, 11.154], [8.796, 14.214, 11.147], [0.879, 10.648, 11.172], [3.818, 5.591, 11.145], [6.734, 10.672, 11.153], [3.838, 4.604, 12.607], [6.717, 9.665, 12.613], [0.866, 9.611, 12.611], [5.827, 11.18, 12.581], [8.797, 6.055, 12.64], [2.969, 6.104, 12.609], [7.927, 14.692, 12.611], [2.086, 4.59, 12.634], [4.961, 9.677, 12.582], [2.91, 11.865, 13.085], [5.887, 6.777, 13.116], [8.807, 11.822, 13.094], [5.033, 3.891, 13.508], [7.958, 8.946, 13.461], [2.079, 8.929, 13.512], [5.837, 12.576, 13.459], [0.002, 2.413, 13.482], [2.968, 7.502, 13.493], [6.716, 13.993, 13.499], [0.842, 3.87, 13.476], [3.76, 8.969, 13.462], [10.991, 17.354, 16.378], [11.078, 14.9, 15.573], [10.93, 12.288, 15.628], [10.976, 19.878, 15.357], [8.791, 16.11, 15.358], [8.801, 13.66, 16.261], [8.818, 11.003, 16.362], [8.813, 18.614, 15.581], [6.561, 14.861, 15.65], [6.729, 12.273, 15.522], [6.621, 9.721, 15.222], [6.608, 17.34, 16.402], [13.16, 18.501, 15.563], [13.359, 16.007, 16.262], [13.26, 13.444, 15.552], [13.099, 21.107, 16.252], [9.999, 18.057, 18.747], [9.958, 15.524, 18.121], [10.033, 12.988, 18.549], [9.982, 10.413, 18.745], [7.81, 16.813, 18.752], [7.797, 14.246, 18.745], [7.766, 11.693, 18.724], [7.779, 9.144, 17.924], [5.59, 15.459, 18.583], [5.663, 12.971, 17.854], [5.597, 10.45, 18.742], [5.594, 7.936, 18.754], [12.15, 19.324, 18.089], [12.209, 16.768, 18.764], [12.232, 14.194, 17.908], [12.189, 11.717, 18.729], [10.733, 16.806, 21.106], [10.733, 14.267, 21.106], [10.733, 11.727, 21.106], [10.733, 19.346, 21.106], [8.533, 15.536, 21.106], [8.533, 12.997, 21.106], [8.533, 10.458, 21.106], [8.533, 18.076, 21.106], [6.334, 14.267, 21.106], [6.334, 11.727, 21.106], [6.334, 9.188, 21.106], [6.334, 16.806, 21.106], [12.932, 18.076, 21.106], [12.932, 15.536, 21.106], [12.932, 12.997, 21.106], [12.932, 20.615, 21.106], [10.0, 18.076, 23.476], [10.0, 15.536, 23.476], [10.0, 12.997, 23.476], [10.0, 10.458, 23.476], [7.8, 16.806, 23.476], [7.8, 14.267, 23.476], [7.8, 11.727, 23.476], [7.8, 9.188, 23.476], [5.601, 15.536, 23.476], [5.601, 12.997, 23.476], [5.601, 10.458, 23.476], [5.601, 7.918, 23.476], [12.199, 19.346, 23.476], [12.199, 16.806, 23.476], [12.199, 14.267, 23.476], [12.199, 11.727, 23.476]]}, "structure_relaxed_by_DFT": {"cell_angstrom": [[8.797, 5.079, 0.0], [-0.0, 10.158, 0.0], [0.0, 0.0, 28.976]], "elements": ["B", "B", "B", "B", "B", "B", "B", "B", "B", "La", "La", "La", "B", "B", "B", "B", "B", "B", "B", "B", "B", "B", "B", "B", "B", "B", "B", "B", "B", "B", "La", "La", "La", "B", "B", "B", "B", "B", "B", "B", "B", "B", "B", "B", "B", "B", "B", "B", "B", "B", "B", "La", "La", "La", "B", "B", "B", "B", "B", "B", "B", "B", "B", "B", "B", "B", "B", "B", "B", "B", "B", "B", "La", "La", "La", "B", "B", "B", "B", "B", "B", "B", "B", "B", "Zn", "Zn", "Zn", "Zn", "Zn", "Zn", "Zn", "Zn", "Zn", "Zn", "Zn", "Zn", "Zn", "Zn", "Zn", "Zn", "Zn", "Zn", "Zn", "Zn", "Zn", "Zn", "Zn", "Zn", "Zn", "Zn", "Zn", "Zn", "Zn", "Zn", "Zn", "Zn", "Zn", "Zn", "Zn", "Zn", "Zn", "Zn", "Zn", "Zn", "Zn", "Zn", "Zn", "Zn", "Zn", "Zn", "Zn", "Zn", "Zn", "Zn", "Zn", "Zn", "Zn", "Zn", "Zn", "Zn", "Zn", "Zn", "Zn", "Zn", "Zn", "Zn", "Zn", "Zn"], "positions_angstrom": [[3.741, 4.613, 5.5], [6.673, 9.692, 5.5], [0.809, 9.692, 5.5], [5.865, 11.091, 5.501], [0.0, 0.933, 5.501], [2.933, 6.012, 5.501], [7.989, 14.77, 5.502], [2.125, 4.612, 5.502], [5.057, 9.691, 5.502], [2.932, 1.693, 5.956], [5.864, 6.772, 5.956], [8.796, 11.85, 5.956], [4.993, 3.889, 6.272], [7.925, 8.968, 6.272], [2.061, 8.968, 6.272], [5.864, 12.537, 6.272], [8.796, 7.458, 6.272], [2.932, 7.458, 6.272], [6.736, 3.889, 6.273], [0.872, 3.889, 6.273], [3.804, 8.968, 6.273], [6.746, 13.034, 7.732], [0.881, 2.876, 7.732], [3.814, 7.955, 7.732], [5.864, 4.404, 7.731], [8.796, 9.483, 7.731], [2.932, 9.483, 7.731], [4.982, 2.877, 7.731], [7.914, 7.955, 7.731], [2.05, 7.955, 7.731], [0.002, 10.155, 8.316], [2.934, 5.076, 8.316], [5.866, 10.155, 8.316], [2.052, 2.201, 8.723], [4.984, 7.28, 8.723], [7.917, 12.358, 8.723], [2.932, 10.834, 8.723], [5.864, 5.756, 8.723], [0.0, 5.756, 8.723], [3.812, 2.201, 8.723], [6.744, 7.28, 8.723], [0.88, 7.28, 8.723], [3.807, 11.342, 10.162], [6.743, 6.263, 10.16], [0.885, 6.262, 10.172], [2.93, 2.717, 10.171], [5.866, 7.79, 10.168], [-0.001, 7.783, 10.156], [2.047, 1.188, 10.158], [4.985, 6.265, 10.167], [7.914, 11.339, 10.169], [5.86, 13.534, 10.603], [8.791, 8.477, 10.591], [2.934, 8.465, 10.598], [4.97, 10.66, 11.13], [7.914, 5.572, 11.114], [2.063, 5.607, 11.168], [2.947, 4.071, 11.164], [5.85, 9.142, 11.149], [8.793, 14.214, 11.104], [0.87, 10.655, 11.11], [3.822, 5.599, 11.154], [6.733, 10.676, 11.15], [3.831, 4.599, 12.609], [6.71, 9.669, 12.608], [0.872, 9.628, 12.545], [5.824, 11.18, 12.581], [8.794, 6.061, 12.565], [2.958, 6.103, 12.627], [7.921, 14.703, 12.551], [2.08, 4.59, 12.622], [4.965, 9.668, 12.591], [2.844, 11.831, 12.966], [5.942, 6.762, 12.997], [8.81, 11.851, 12.982], [5.042, 3.898, 13.49], [7.959, 8.935, 13.404], [2.093, 8.931, 13.382], [5.838, 12.578, 13.458], [-0.002, 2.433, 13.319], [2.942, 7.509, 13.512], [6.707, 13.994, 13.395], [0.829, 3.858, 13.411], [3.746, 8.983, 13.47], [10.968, 17.046, 16.259], [10.936, 14.552, 15.56], [10.936, 11.973, 15.926], [10.93, 19.578, 15.69], [8.732, 15.818, 15.982], [8.702, 13.282, 16.214], [8.748, 10.706, 16.108], [8.759, 18.3, 15.484], [6.525, 14.617, 15.544], [6.604, 11.96, 15.579], [6.56, 9.417, 15.438], [6.534, 17.123, 16.31], [13.132, 18.282, 15.494], [13.219, 15.772, 16.007], [13.15, 13.174, 15.518], [13.122, 20.801, 16.19], [10.16, 18.261, 18.454], [10.186, 15.695, 18.496], [10.166, 13.17, 18.441], [10.141, 10.61, 18.471], [7.978, 16.973, 18.529], [7.942, 14.435, 18.493], [7.905, 11.88, 18.507], [7.923, 9.283, 18.025], [5.759, 15.663, 18.522], [5.777, 13.197, 17.751], [5.756, 10.627, 18.453], [5.729, 8.118, 18.574], [12.368, 19.496, 18.469], [12.417, 16.983, 18.53], [12.332, 14.384, 17.947], [12.351, 11.905, 18.471], [10.887, 16.986, 20.917], [10.887, 14.447, 20.917], [10.887, 11.908, 20.917], [10.887, 19.526, 20.917], [8.687, 15.717, 20.917], [8.687, 13.177, 20.917], [8.687, 10.638, 20.917], [8.687, 18.256, 20.917], [6.488, 14.447, 20.917], [6.488, 11.908, 20.917], [6.488, 9.368, 20.917], [6.488, 16.986, 20.917], [13.086, 18.256, 20.917], [13.086, 15.717, 20.917], [13.086, 13.177, 20.917], [13.086, 20.795, 20.917], [10.154, 18.256, 23.287], [10.154, 15.717, 23.287], [10.154, 13.177, 23.287], [10.154, 10.638, 23.287], [7.954, 16.986, 23.287], [7.954, 14.447, 23.287], [7.954, 11.908, 23.287], [7.954, 9.368, 23.287], [5.755, 15.717, 23.287], [5.755, 13.177, 23.287], [5.755, 10.638, 23.287], [5.755, 8.098, 23.287], [12.353, 19.526, 23.287], [12.353, 16.986, 23.287], [12.353, 14.447, 23.287], [12.353, 11.908, 23.287]]}, "work_of_adhesion_is_capped": "The calculated work to part is larger than the metal's own work of cohesion, so the work of adhesion is the latter. The work to part is the interface's, and a margin of under about 0.1 J/m² doesn't settle which would break first.", "notes_on_the_results": {"warnings": ["To fit the cell, the film's area is reduced by over 5%. The metal's surface energy is that strained film's. The comparison with measurements used unstrained ones, so it doesn't test this one.", "The work to part, the contact angle and any cap on the work of adhesion are the strained film's too. A thick film or a drop would shed the strain, and its values would need a less strained cell."]}, "run_times": ["search of a film's placings with PET-MAD (148 atoms): 116 s on 16 vCPUs (Intel Xeon).", "r²SCAN+rVV10 relaxation of a slab, 5 runs (64 to 148 atoms): 44 to 638 s each on 16 vCPUs (AMD EPYC, Intel Xeon).", "r²SCAN+rVV10 relaxation of a metal's crystal and slab, 2 runs (2 to 8 atoms): 36 to 37 s each on 16 vCPUs (AMD EPYC, Intel Xeon)."]}